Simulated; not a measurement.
{"formula": "Ag2TaV2S6", "space_group": "P-1", "property": "refractive index and optical absorption", "method": {"name": "r²SCAN by independent particles, moved to HSE06's gap, without excitons, local fields, phonons or spin–orbit coupling", "program": "dft", "known_error": "We have no test on magnets, and in our tests on 54 other crystals with direct gaps over 1.2 eV, it missed the refractive index measured below the gap by 3% on average."}, "notes": ["HSE06 can open a false gap in a magnetic chalcogenide, pnictide or intermetallic compound of V, Cr, Fe, Co or Ni that is really a metal, or make a real gap far too wide: in one of our tests three times the measured one.", "The onsets share the error of HSE06's gap. In our tests on 44 magnetic insulators of 3d metals, HSE06 missed the measured gap, mostly an edge of absorption, by 0.7 eV on average, and was usually too wide.", "The remaining notes are on the crystal's structure and ground state.", "r²SCAN can choose the wrong magnetic order, or give one to a crystal that really has none."], "caution": "Some of these results are doubtful; see the notes after them.", "structure": {"cell": {"a": 5.975, "b": 6.003, "c": 7.287, "alpha": 82.07, "beta": 73.96, "gamma": 60.51}, "sites": [["Ag", "2i", 0.2433, 0.2422, 0.4637], ["Ta", "1a", 0, 0, 0], ["V", "2i", 0.3465, 0.3487, 0.9979], ["S", "2i", 0.0738, 0.3343, 0.8022], ["S", "2i", 0.2682, 0.9982, 0.1976], ["S", "2i", 0.3977, 0.6714, 0.7885]], "relaxed_in": "r²SCAN", "starting_structure": "a calculated one from the Alexandria database"}, "values": {"refractive_index_at_long_wavelengths": 3.37, "electronic_permittivity": 11.3, "refractive_index_at_589_nm": 3.38, "refractive_index_at_589_nm_by_polarisation": {"at 17° from b": 3.19, "at 46° from c": 2.85, "at 40° from a": 4.02}, "birefringence_at_long_wavelengths": 0.514, "birefringence_at_589_nm": 1.178, "abbe_number": null, "onset_of_direct_absorption_at_1_per_μm_eV": 1.28, "onset_above_band_gap_eV": 0.18, "onset_of_direct_absorption_at_10_per_μm_eV": 1.42, "direct_absorption_at_589_nm_per_μm": 42, "efficiency_of_an_ideal_solar_cell_0.5_μm_thick_by_direct_absorption_percent": 27.4}, "ground_state": {"method": "r²SCAN", "program": "dft", "energy_above_hull_meV_per_atom": 33, "magnetic_order": "antiferromagnetic"}, "notes_on_the_results": {"notes": ["Every transition is moved up by 0.69 eV, which makes the least direct gap 1.22 eV, as in HSE06. The band gap in HSE06 is 1.10 eV, and without phonons nothing is absorbed between the two.", "The transition across r²SCAN's least direct gap is weak: its Kane energy 2|p|²/m is 0.01 eV, as a mean over polarisations. No transition at that point up to 3.0 eV higher has a mean Kane energy of 1 eV.", "The polarisations' onsets lie close together: their spread, from where one reaches 1 per μm to where all do, is 0.03 eV.", "Up to 8 eV, the mean ε₂, smoothed by 0.1 eV, has peaks of 12 at 2.0 eV, 8.5 at 3.4 eV and 7.8 at 5.1 eV.", "Light of 589 nm lies above the direct gap, so the index there is the real part of a complex one, which we haven't tested and which can change fast with the wavelength. The mean index doesn't rise from 656 nm to 486, where it is 3.86 and 2.44, so it has no Abbe number.", "Sunlight (AM1.5G) offers 44.2 mA/cm² above the band gap of 1.10 eV, of which a film 500 nm thick on a mirror, with no reflection at its front, absorbs 37.0 by direct transitions. With only the radiative loss of a perfect absorber with that gap, a film's efficiency would be 27.4%. That is as uncertain as the absorption near the edge.", "The shift exceeds the gap that it corrects, so the strength of the absorption near the edge is uncertain. Where that absorption is strong, the index is uncertain too, even at long wavelengths. In a magnet one shift for all transitions is crude, and those within an ion's own shell, which colour many such crystals, are missing.", "The remaining notes are on the crystal's structure and ground state.", "The crystal's relaxation began in space group C2/m with 11 atoms in the primitive cell, and didn't keep that symmetry.", "Without a U, the gap in r²SCAN of a compound with moments on an open d shell can be several times too narrow."]}, "run_times": {"this_property": ["HSE06 single point with band energies (22 atoms, 18 k-points, bands at 8 k-points, spin-polarised): 71 s on 16 vCPUs (AMD EPYC).", "r²SCAN single point with independent-particle optics (22 atoms, 90 k-points, 228 bands, k·p interpolation between the k-points, spin-polarised): 1.9 min on 16 vCPUs (AMD EPYC).", "r²SCAN single point with independent-particle optics (22 atoms, 90 k-points, 1 k-point for the optics, 61 empty bands, spin-polarised): 89 s on 16 vCPUs (AMD EPYC).", "Together these used 73 vCPU-minutes."]}}